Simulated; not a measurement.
{"formula": "C2H2Cl2Cu2N3", "space_group": "Pnna", "property": "Bader charges", "method": {"name": "r²SCAN+rVV10, with Bader's analysis of the density", "program": "our DFT code", "known_error": "In our tests on over 100 crystals, our DFT code's and VASP's mean charges of an element differed by 0.01 e in the median, and by about 0.3 e at most, in perchlorates, where our DFT code's match a calculation with all the electrons."}, "notes": ["Sites are numbered by element in the order of the structure's list, and are given only where an element's atoms differ by 0.05 e or more.", "A Bader charge is not an oxidation state: in a salt it's usually smaller, and in an alloy it also counts how the atoms share the space.", "Our own script averages the atoms' charges, and gives any maximum of the density on a bond between two like atoms of a non-metal or metalloid to those atoms.", "The remaining notes are on the crystal's structure and ground state.", "r²SCAN binds monovalent Cu in halides too weakly against divalent Cu and the metal, by 0.3 to 0.5 eV for each Cu atom in our tests against measurement. So it makes the real CuCl, CuBr and CuI unstable, and halides with less Cu too stable.", "Without a U, the gap in r²SCAN+rVV10 of a compound with moments on an open d shell can be several times too narrow.", "r²SCAN+rVV10 can choose the wrong magnetic order, or give one to a crystal that really has none."], "caution": "The crystal's structure or ground state is in some doubt; see the notes after the results.", "values": {"mean_charges_e": {"Cu": 0.87, "C": 1.08, "N": -0.99, "H": 0.15, "Cl": -0.62}, "charges_of_unlike_sites_e": {"Cu1": 1.03, "Cu2": 0.71, "N1": -1.31, "N2": -0.83}, "mean_basin_volumes_Å3": {"Cu": 13.1, "C": 8.1, "N": 11.8, "H": 5.5, "Cl": 26.4}}, "structure": {"cell": {"a": 6.747, "b": 6.928, "c": 12.105}, "sites": [["Cu", "4a", 0, 0, 0], ["Cu", "4c", 0.25, 0, 0.4668], ["C", "8e", 0.0932, 0.0089, 0.2399], ["N", "4c", 0.25, 0, 0.3087], ["N", "8e", 0.1494, 0.0055, 0.1354], ["H", "8e", 0.0591, 0.5174, 0.7663], ["Cl", "8e", 0.2111, 0.2491, 0.9217]], "relaxed_in": "r²SCAN+rVV10", "starting_structure": "a measured one from the Crystallography Open Database"}, "ground_state": {"method": "r²SCAN+rVV10", "program": "our DFT code", "energy_above_hull_meV_per_atom": 143, "magnetic_order": "ferromagnetic", "kind_of_order_is_decided_in_this_method": false}, "notes_on_the_results": {"notes": ["The remaining notes are on the crystal's structure and ground state.", "The magnetic order is undecided, since the lowest states are too close to rank with confidence."]}, "run_times": {"this_property": ["Our DFT code, r²SCAN+rVV10 single point with Bader charges (44 atoms, 64 k-points, spin-polarised): 65 s on 16 vCPUs (AMD EPYC)."]}}